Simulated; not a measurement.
{"formula": "Y6PdAu5", "space_group": "Cmmm", "property": "plasma frequency and Fermi velocity", "method": {"name": "r²SCAN", "program": "The DFT code and BoltzTraP2 26.3.1", "known_error": "In our tests on 28 metals, its plasma frequencies missed the measured ones by 13% in the median and were mostly too high, most of all in the magnets Fe and FeSn, at 1.7 and 2.6 times the measured."}, "notes": ["BoltzTraP2 interpolated the bands from 6318 irreducible k-points. The sums over the Fermi surface are at 300 K, without spin–orbit coupling. The plasma frequency is Drude's, unscreened. All electrons are taken to have one mean free path λ, which isn't calculated. Correlations that make electrons heavier are left out."], "structure": {"cell": {"a": 5.05, "b": 15.129, "c": 7.158}, "sites": [["Y", "4k", 0, 0, 0.2482], ["Y", "8n", 0, 0.3345, 0.2484], ["Pd", "2b", 0.5, 0, 0], ["Au", "2c", 0.5, 0, 0.5], ["Au", "4i", 0, 0.1642, 0], ["Au", "4j", 0, 0.1684, 0.5]], "relaxed_in": "r²SCAN", "starting_structure": "a calculated one from the Alexandria database"}, "values": {"plasma_frequency_eV": 4.92, "rms_fermi_velocity_1e5_m_per_s": 6.23, "resistivity_times_mean_free_path_1e-16_ohm_m2": 13.4, "lowest_plasma_frequency_eV": 4.69, "highest_plasma_frequency_eV": 5.2, "resistivity_times_mean_free_path_along_best_axis_1e-16_ohm_m2": 12.3, "resistivity_times_mean_free_path_along_worst_axis_1e-16_ohm_m2": 14.6}, "ground_state": {"method": "r²SCAN", "program": "dft", "energy_above_hull_meV_per_atom": 43, "magnetic_order": "none"}, "notes_on_the_results": {"notes": ["The plasma frequency is 5.20 eV along c, 4.86 along a and 4.69 along b, with a root mean square of 4.92. On their own k-mesh, these sums have 0.54 states per eV and atom at the Fermi level.", "The resistivity times λ is 12.3 × 10⁻¹⁶ Ω m² along c, 13.5 along a and 14.6 along b, with a harmonic mean of 13.4."]}, "run_times": {"this_property": ["r²SCAN single point with band energies, 19 runs (12 atoms, 160 k-points): from 8 s (bands at 60 k-points) to 51 s (bands at 902 k-points) on 16 vCPUs (AMD EPYC), summing to 10 min.", "BoltzTraP2, band interpolation and Boltzmann transport, 5 runs (12 atoms, 10 bands): from 5 s (60 irreducible k-points) to 38 s (2,290 irreducible k-points) on 4 vCPUs (AMD EPYC), summing to 66 s.", "BoltzTraP2, band interpolation and Boltzmann transport (12 atoms, 10 bands, 6,318 irreducible k-points): 2.5 min on 32 vCPUs (Intel Xeon).", "Together these used 4.1 vCPU-hours."]}}